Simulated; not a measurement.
{"formula": "MnMoO4", "space_group": "C2/m", "property": "effective masses", "method": {"name": "r²SCAN+U without spin–orbit coupling or phonons, as the bare bands' conductivity masses, averaged over each edge's carriers at 300 K", "program": "The DFT code and BoltzTraP2 26.3.1"}, "notes": ["A carrier's mass is the harmonic mean over directions.", "The distance to the next band is the least at one k-point, among the states within 0.1 eV of the edge.", "The moments are held in their order, which a real crystal may have lost at 300 K. Another order, even of nearly the same energy, can halve or double a heavy mass.", "Values are capped at 50 mₑ. A heavier mass is only rough, and the interpolation's noise can make it far too light.", "These masses can depend strongly on the U, and with the same U two codes differed by a quarter in one of our tests. Real carriers in such a crystal may hop as small polarons, which are left out.", "The remaining notes are on the crystal's structure and ground state.", "A real form can lie above another if it is made at high pressure or temperature. DFT can also misrank two forms, as r²SCAN puts rutile above anatase, and hcp Co above bcc.", "In our tests on oxides of divalent Mn or Ni, the gap in r²SCAN with a U was mostly too narrow, by up to 1.8 eV.", "r²SCAN+U can choose the wrong magnetic order, or give one to a crystal that really has none."], "caution": "Some of these results are doubtful; see the notes after them.", "structure": {"cell": {"a": 10.531, "b": 9.528, "c": 7.174, "beta": 106.48}, "sites": [["Mn", "4g", 0, 0.1835, 0], ["Mn", "4i", 0.2058, 0, 0.3628], ["Mo", "4h", 0, 0.2501, 0.5], ["Mo", "4i", 0.2696, 0, 0.9057], ["O", "4i", 0.1424, 0, 0.0367], ["O", "4i", 0.1995, 0, 0.652], ["O", "8j", 0.0419, 0.1531, 0.3094], ["O", "8j", 0.1361, 0.348, 0.03], ["O", "8j", 0.1378, 0.3539, 0.6073]], "relaxed_in": "r²SCAN+U (U = 1.7 eV on Mn and 2.7 eV on Mo)", "starting_structure": "a measured one from the Crystallography Open Database"}, "values": {"electron_mass_mₑ": 5.0, "electron_masses_by_direction_mₑ": {"along b": 2.9, "at 7° from [10−1]": 4.4, "at 16° from [101]": 37}, "electron_density_of_states_mass_mₑ": 6.8, "effective_density_of_conduction_states_at_300_K_per_cm3": 4.5e+20, "distance_to_the_next_conduction_band_of_its_spin_eV": 0.01, "hole_mass_mₑ": 4.6, "hole_masses_by_direction_mₑ": {"at 25° from the normal to the ab plane": 2.8, "along b": 3.5, "at 3° from [10−1]": "over 50"}, "hole_density_of_states_mass_mₑ": 5.0, "effective_density_of_valence_states_at_300_K_per_cm3": 2.8e+20, "distance_to_the_next_valence_band_of_its_spin_eV": 0.06}, "ground_state": {"method": "r²SCAN+U", "program": "dft", "energy_above_hull_meV_per_atom": 17, "magnetic_order": "antiferromagnetic"}, "notes_on_the_results": {"notes": ["Holes: 2.75 mₑ at 25° from the normal to the ab plane, 3.53 along b and 450 at 3° from [10−1], with a harmonic mean of 4.62. Their density-of-states mass, with all bands and valleys, is 4.98 mₑ. At the edge's own wavevector, the next band of its spin lies 0.13 eV lower. Among the states within 0.1 eV of the edge, that vertical distance falls to about 0.06 eV.", "The magnetic cell is twice as large as the crystal's primitive cell. That folds the bands, so the next band can be the same one, brought from another wavevector.", "The remaining notes are on the crystal's structure and ground state.", "The crystal lies 17 meV per atom above another structure of this formula, one from the Materials Project in space group P2/c."], "on_the_method": {"known_error": "We have no test on magnets or on bands as narrow as its electrons' and holes', whose masses depend strongly on the functional and the U, and whose real carriers often hop as small polarons."}}, "run_times": {"this_property": ["r²SCAN+U single point with band energies, 7 runs (48 atoms, 72 k-points, spin-polarised): from 61 s (bands at 23 k-points) to 3.6 min (bands at 160 k-points) on 16 vCPUs (AMD EPYC), summing to 20 min.", "BoltzTraP2, band interpolation and Boltzmann transport (48 atoms, 36 bands, 311 irreducible k-points): 10 s on 4 vCPUs (AMD EPYC).", "Together these used 5.5 vCPU-hours."]}}